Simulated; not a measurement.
{"material": "amorphous Nd₀.₆B₀.₄O₁.₀₉N₀.₂₇ on GaN", "family": "amorphous insulators on GaN and silicon carbide", "design": {"channel": "GaN", "host": "Nd", "guest": "B", "share": 0.4, "nitrogen": 0.2}, "what": "one periodic stack of amorphous Nd₀.₆B₀.₄O₁.₀₉N₀.₂₇ and GaN(0001), with two interfaces", "formula": "Ga120Nd29B19H18N134O60", "method": "Quenched from the melt with the learned potential PET-MAD, and partly relaxed in r²SCAN (our DFT code) with the channel's inner planes held. The barriers use this stack's line-up, HSE06 edges for the channel, and dielectric-dependent PBE0 edges for the vibrating glass. The channel is two mirrored halves, whose backs are capped with hydrogen and face each other across a gap.", "check_against_measurements": {"summary": "Barriers for holes were compared with 18 photoemission values from three groups, mostly of simple oxides on GaN. A change of insulator within one group's values was 0.63 eV off, against 1.03 eV for predicting no change, but among the metal oxides alone it was hardly better than predicting no change. Barriers for electrons failed the same check (1.6 eV off, no better than no change), and oxynitrides, the interface's own dipole and the other properties are unchecked.", "properties": {"barrier for holes": {"bar": "missed, with an error in a change of 0.63 eV, where 0.5 was allowed and predicting no change gives 1.03", "least_change_taken_as_resolved": "0.65 eV"}}, "failed": {"barrier for electrons": "an error in a change of 1.63 eV, against a bar of 0.50 and 1.60 for predicting no change"}}, "known_limit": "Against 12 measured cases on GaN and SiC, ten of this method's conduction edges were within about 0.8 eV, as often high as low. MgO's was about 3 eV too low, and that of an oxide of Al and Ti 1.5 eV too high. So a change in the barrier for electrons between insulators was no better than predicting none. Where our DFT code holds a lanthanide's 4f shell in the core, it uses pslibrary's PAW files with an added f projector. That projector was set by agreement with VASP, so a repeat in VASP isn't wholly independent.", "caveats": ["The learned potential treated Nd as La. DFT has Nd with its 4f shell in the core, so the edges leave out any 4f levels.", "By our own rule, a cell is partly crystallised if its cations' strongest Bragg peak is over half a perfect crystal's. Glassy ones have 0.15 to 0.4 of it, and some lie between.", "The hybrid's gaps of these glasses can miss those of real films by about 2 eV either way. Silica's is 9.9 eV against a measured 8.9 (Afanas'ev and Stesmans, 2000), and MgO's barriers on GaN are 2.3 eV for holes and 0.1 for electrons, against a measured 1.2 and 2.8 (Supardan and colleagues, 2019)."], "quench_ps": 13.8, "partly_crystallised": false, "strongest_bragg_peak_of_the_cations": 0.204, "barriers_ev": {"electrons": 2.256, "holes": -0.219}, "r2scan_gap_at_one_k_point_ev": 0.648, "largest_force_left_ev_angstrom": 0.333, "structure_from_learned_potential": {"lattice_angstrom": [[9.567, 5.524, 0.0], [-9.567, 5.524, 0.0], [0.0, 0.0, 48.312]], "sites_fractional": [["Ga", 0.9984, 0.4971, 0.5828], ["Ga", 0.1733, 0.853, 0.582], ["Ga", 0.0164, 0.0019, 0.586], ["Ga", 0.1681, 0.3399, 0.58], ["Ga", 0.3324, 0.6657, 0.5809], ["Ga", 0.3161, 0.1459, 0.5825], ["Ga", 0.4851, 0.4877, 0.5852], ["Ga", 0.6641, 0.8371, 0.5788], ["Ga", 0.5044, 0.9994, 0.579], ["Ga", 0.667, 0.3341, 0.5797], ["Ga", 0.8284, 0.6647, 0.5731], ["Ga", 0.8384, 0.1677, 0.5729], ["N", 0.1639, 0.6724, 0.5706], ["N", 0.3438, 0.0004, 0.5654], ["N", 0.1639, 0.1713, 0.5679], ["N", 0.3345, 0.5023, 0.5658], ["N", 0.4984, 0.8315, 0.5667], ["N", 0.4925, 0.3241, 0.5702], ["N", 0.658, 0.6623, 0.57], ["N", 0.838, 0.9988, 0.5676], ["N", 0.6706, 0.1688, 0.5669], ["N", 0.8338, 0.5002, 0.5669], ["N", 0.9948, 0.8311, 0.5674], ["N", 0.001, 0.3364, 0.5656], ["Ga", 0.1666, 0.668, 0.5284], ["Ga", 0.3345, 0.0006, 0.5261], ["Ga", 0.1661, 0.1674, 0.5276], ["Ga", 0.3338, 0.5002, 0.5267], ["Ga", 0.4986, 0.8325, 0.5264], ["Ga", 0.4972, 0.3319, 0.5284], ["Ga", 0.6625, 0.6649, 0.5269], ["Ga", 0.8353, 0.9985, 0.5266], ["Ga", 0.6655, 0.1667, 0.5258], ["Ga", 0.8342, 0.4985, 0.526], ["Ga", 0.0015, 0.8355, 0.5265], ["Ga", 0.0026, 0.3355, 0.5256], ["N", 0.0, 0.5, 0.5138], ["N", 0.1667, 0.8333, 0.5138], ["N", 0.0, 0.0, 0.5138], ["N", 0.1667, 0.3333, 0.5138], ["N", 0.3333, 0.6667, 0.5138], ["N", 0.3333, 0.1667, 0.5138], ["N", 0.5, 0.5, 0.5138], ["N", 0.6667, 0.8333, 0.5138], ["N", 0.5, 0.0, 0.5138], ["N", 0.6667, 0.3333, 0.5138], ["N", 0.8333, 0.6667, 0.5138], ["N", 0.8333, 0.1667, 0.5138], ["Ga", 0.0, 0.5, 0.4732], ["Ga", 0.1667, 0.8333, 0.4732], ["Ga", 0.0, 0.0, 0.4732], ["Ga", 0.1667, 0.3333, 0.4732], ["Ga", 0.3333, 0.6667, 0.4732], ["Ga", 0.3333, 0.1667, 0.4732], ["Ga", 0.5, 0.5, 0.4732], ["Ga", 0.6667, 0.8333, 0.4732], ["Ga", 0.5, 0.0, 0.4732], ["Ga", 0.6667, 0.3333, 0.4732], ["Ga", 0.8333, 0.6667, 0.4732], ["Ga", 0.8333, 0.1667, 0.4732], ["N", 0.1667, 0.6667, 0.46], ["N", 0.3333, 1.0, 0.46], ["N", 0.1667, 0.1667, 0.46], ["N", 0.3333, 0.5, 0.46], ["N", 0.5, 0.8333, 0.46], ["N", 0.5, 0.3333, 0.46], ["N", 0.6667, 0.6667, 0.46], ["N", 0.8333, 1.0, 0.46], ["N", 0.6667, 0.1667, 0.46], ["N", 0.8333, 0.5, 0.46], ["N", 0.0, 0.8333, 0.46], ["N", 1.0, 0.3333, 0.46], ["Ga", 0.1667, 0.6667, 0.4195], ["Ga", 0.3333, 1.0, 0.4195], ["Ga", 0.1667, 0.1667, 0.4195], ["Ga", 0.3333, 0.5, 0.4195], ["Ga", 0.5, 0.8333, 0.4195], ["Ga", 0.5, 0.3333, 0.4195], ["Ga", 0.6667, 0.6667, 0.4195], ["Ga", 0.8333, 1.0, 0.4195], ["Ga", 0.6667, 0.1667, 0.4195], ["Ga", 0.8333, 0.5, 0.4195], ["Ga", 0.0, 0.8333, 0.4195], ["Ga", 1.0, 0.3333, 0.4195], ["N", 0.0, 0.5, 0.4062], ["N", 0.1667, 0.8333, 0.4062], ["N", 0.0, 0.0, 0.4062], ["N", 0.1667, 0.3333, 0.4062], ["N", 0.3333, 0.6667, 0.4062], ["N", 0.3333, 0.1667, 0.4062], ["N", 0.5, 0.5, 0.4062], ["N", 0.6667, 0.8333, 0.4062], ["N", 0.5, 0.0, 0.4062], ["N", 0.6667, 0.3333, 0.4062], ["N", 0.8333, 0.6667, 0.4062], ["N", 0.8333, 0.1667, 0.4062], ["Ga", 0.0, 0.5, 0.3657], ["Ga", 0.1667, 0.8333, 0.3657], ["Ga", 0.0, 0.0, 0.3657], ["Ga", 0.1667, 0.3333, 0.3657], ["Ga", 0.3333, 0.6667, 0.3657], ["Ga", 0.3333, 0.1667, 0.3657], ["Ga", 0.5, 0.5, 0.3657], ["Ga", 0.6667, 0.8333, 0.3657], ["Ga", 0.5, 0.0, 0.3657], ["Ga", 0.6667, 0.3333, 0.3657], ["Ga", 0.8333, 0.6667, 0.3657], ["Ga", 0.8333, 0.1667, 0.3657], ["N", 0.1667, 0.6667, 0.3525], ["N", 0.3333, 1.0, 0.3525], ["N", 0.1667, 0.1667, 0.3525], ["N", 0.3333, 0.5, 0.3525], ["N", 0.5, 0.8333, 0.3525], ["N", 0.5, 0.3333, 0.3525], ["N", 0.6667, 0.6667, 0.3525], ["N", 0.8333, 1.0, 0.3525], ["N", 0.6667, 0.1667, 0.3525], ["N", 0.8333, 0.5, 0.3525], ["N", 0.0, 0.8333, 0.3525], ["N", 1.0, 0.3333, 0.3525], ["H", 0.3333, 1.0, 0.3314], ["H", 0.1667, 0.1667, 0.3314], ["H", 0.3333, 0.5, 0.3314], ["H", 0.5, 0.8333, 0.3314], ["H", 0.6667, 0.6667, 0.3314], ["H", 0.6667, 0.1667, 0.3314], ["H", 0.8333, 0.5, 0.3314], ["H", 0.0, 0.8333, 0.3314], ["H", 1.0, 0.3333, 0.3314], ["Ga", 0.9981, 0.4978, 0.0021], ["Ga", 0.173, 0.8359, 0.0008], ["Ga", 0.9944, 0.9899, 0.0001], ["Ga", 0.1651, 0.3327, 0.9993], ["Ga", 0.3335, 0.6641, 0.0013], ["Ga", 0.3275, 0.1725, 0.9975], ["Ga", 0.5065, 0.5061, 0.002], ["Ga", 0.6673, 0.8376, 0.003], ["Ga", 0.4958, 0.9999, 0.9984], ["Ga", 0.6553, 0.3221, 0.9996], ["Ga", 0.8374, 0.6647, 0.9985], ["Ga", 0.8384, 0.1709, 0.0034], ["N", 0.1672, 0.6649, 0.0131], ["N", 0.3338, 0.0084, 0.0128], ["N", 0.159, 0.1628, 0.0125], ["N", 0.3342, 0.4973, 0.0134], ["N", 0.4974, 0.8338, 0.014], ["N", 0.4959, 0.3345, 0.0128], ["N", 0.6743, 0.6718, 0.0137], ["N", 0.8337, 0.0007, 0.0138], ["N", 0.6649, 0.1616, 0.0131], ["N", 0.8266, 0.4928, 0.0125], ["N", 0.0026, 0.8282, 0.0132], ["N", 0.0033, 0.3358, 0.0157], ["Ga", 0.1669, 0.6666, 0.0541], ["Ga", 0.3338, 0.002, 0.0533], ["Ga", 0.1661, 0.1663, 0.0532], ["Ga", 0.3329, 0.499, 0.054], ["Ga", 0.4994, 0.834, 0.0542], ["Ga", 0.499, 0.3327, 0.0537], ["Ga", 0.6684, 0.6672, 0.0542], ["Ga", 0.8341, 0.0002, 0.0545], ["Ga", 0.6657, 0.1657, 0.0538], ["Ga", 0.8319, 0.4989, 0.0534], ["Ga", 0.0003, 0.8324, 0.0537], ["Ga", 0.0013, 0.334, 0.055], ["N", 0.0, 0.5, 0.067], ["N", 0.1667, 0.8333, 0.067], ["N", 0.0, 0.0, 0.067], ["N", 0.1667, 0.3333, 0.067], ["N", 0.3333, 0.6667, 0.067], ["N", 0.3333, 0.1667, 0.067], ["N", 0.5, 0.5, 0.067], ["N", 0.6667, 0.8333, 0.067], ["N", 0.5, 0.0, 0.067], ["N", 0.6667, 0.3333, 0.067], ["N", 0.8333, 0.6667, 0.067], ["N", 0.8333, 0.1667, 0.067], ["Ga", 0.0, 0.5, 0.1075], ["Ga", 0.1667, 0.8333, 0.1075], ["Ga", 0.0, 0.0, 0.1075], ["Ga", 0.1667, 0.3333, 0.1075], ["Ga", 0.3333, 0.6667, 0.1075], ["Ga", 0.3333, 0.1667, 0.1075], ["Ga", 0.5, 0.5, 0.1075], ["Ga", 0.6667, 0.8333, 0.1075], ["Ga", 0.5, 0.0, 0.1075], ["Ga", 0.6667, 0.3333, 0.1075], ["Ga", 0.8333, 0.6667, 0.1075], ["Ga", 0.8333, 0.1667, 0.1075], ["N", 0.1667, 0.6667, 0.1208], ["N", 0.3333, 1.0, 0.1208], ["N", 0.1667, 0.1667, 0.1208], ["N", 0.3333, 0.5, 0.1208], ["N", 0.5, 0.8333, 0.1208], ["N", 0.5, 0.3333, 0.1208], ["N", 0.6667, 0.6667, 0.1208], ["N", 0.8333, 1.0, 0.1208], ["N", 0.6667, 0.1667, 0.1208], ["N", 0.8333, 0.5, 0.1208], ["N", 0.0, 0.8333, 0.1208], ["N", 1.0, 0.3333, 0.1208], ["Ga", 0.1667, 0.6667, 0.1613], ["Ga", 0.3333, 1.0, 0.1613], ["Ga", 0.1667, 0.1667, 0.1613], ["Ga", 0.3333, 0.5, 0.1613], ["Ga", 0.5, 0.8333, 0.1613], ["Ga", 0.5, 0.3333, 0.1613], ["Ga", 0.6667, 0.6667, 0.1613], ["Ga", 0.8333, 1.0, 0.1613], ["Ga", 0.6667, 0.1667, 0.1613], ["Ga", 0.8333, 0.5, 0.1613], ["Ga", 0.0, 0.8333, 0.1613], ["Ga", 1.0, 0.3333, 0.1613], ["N", 0.0, 0.5, 0.1745], ["N", 0.1667, 0.8333, 0.1745], ["N", 0.0, 0.0, 0.1745], ["N", 0.1667, 0.3333, 0.1745], ["N", 0.3333, 0.6667, 0.1745], ["N", 0.3333, 0.1667, 0.1745], ["N", 0.5, 0.5, 0.1745], ["N", 0.6667, 0.8333, 0.1745], ["N", 0.5, 0.0, 0.1745], ["N", 0.6667, 0.3333, 0.1745], ["N", 0.8333, 0.6667, 0.1745], ["N", 0.8333, 0.1667, 0.1745], ["Ga", 0.0, 0.5, 0.215], ["Ga", 0.1667, 0.8333, 0.215], ["Ga", 0.0, 0.0, 0.215], ["Ga", 0.1667, 0.3333, 0.215], ["Ga", 0.3333, 0.6667, 0.215], ["Ga", 0.3333, 0.1667, 0.215], ["Ga", 0.5, 0.5, 0.215], ["Ga", 0.6667, 0.8333, 0.215], ["Ga", 0.5, 0.0, 0.215], ["Ga", 0.6667, 0.3333, 0.215], ["Ga", 0.8333, 0.6667, 0.215], ["Ga", 0.8333, 0.1667, 0.215], ["N", 0.1667, 0.6667, 0.2283], ["N", 0.3333, 1.0, 0.2283], ["N", 0.1667, 0.1667, 0.2283], ["N", 0.3333, 0.5, 0.2283], ["N", 0.5, 0.8333, 0.2283], ["N", 0.5, 0.3333, 0.2283], ["N", 0.6667, 0.6667, 0.2283], ["N", 0.8333, 1.0, 0.2283], ["N", 0.6667, 0.1667, 0.2283], ["N", 0.8333, 0.5, 0.2283], ["N", 0.0, 0.8333, 0.2283], ["N", 1.0, 0.3333, 0.2283], ["H", 0.3333, 1.0, 0.2494], ["H", 0.1667, 0.1667, 0.2494], ["H", 0.3333, 0.5, 0.2494], ["H", 0.5, 0.8333, 0.2494], ["H", 0.6667, 0.6667, 0.2494], ["H", 0.6667, 0.1667, 0.2494], ["H", 0.8333, 0.5, 0.2494], ["H", 0.0, 0.8333, 0.2494], ["H", 1.0, 0.3333, 0.2494], ["Nd", 0.8533, 0.2436, 0.6916], ["N", 0.0082, 0.9675, 0.7913], ["O", 0.3168, 0.9535, 0.8728], ["O", 0.8787, 0.096, 0.7926], ["Nd", 0.0255, 0.8492, 0.6488], ["O", 0.8522, 0.1383, 0.7323], ["O", 0.7617, 0.7589, 0.64], ["O", 0.5367, 0.5724, 0.9629], ["O", 0.3347, 0.2794, 0.8987], ["O", 0.3263, 0.8204, 0.9239], ["Nd", 0.6926, 0.0639, 0.9334], ["B", 0.8251, 0.3946, 0.6326], ["N", 0.1832, 0.8519, 0.8305], ["N", 0.1498, 0.7005, 0.8739], ["Nd", 0.7616, 0.7462, 0.9287], ["O", 0.6346, 0.819, 0.9626], ["B", 0.4073, 0.879, 0.7453], ["N", 0.4261, 0.4621, 0.6228], ["B", 0.0439, 0.3735, 0.6313], ["O", 0.3826, 0.6628, 0.9629], ["O", 0.5996, 0.5416, 0.7153], ["O", 0.6016, 0.3029, 0.9011], ["O", 0.9552, 0.9454, 0.963], ["B", 0.1961, 0.4332, 0.696], ["O", 0.7197, 0.237, 0.8108], ["B", 0.3428, 0.8688, 0.9509], ["O", 0.5506, 0.8539, 0.8451], ["O", 0.5141, 0.8591, 0.7546], ["O", 0.1386, 0.8702, 0.7681], ["O", 0.8468, 0.6483, 0.9607], ["Nd", 0.5138, 0.3034, 0.7254], ["O", 0.4553, 0.3202, 0.6737], ["B", 0.04, 0.9137, 0.7678], ["O", 0.3541, 0.6426, 0.618], ["Nd", 0.5582, 0.4373, 0.8731], ["Nd", 0.1455, 0.4065, 0.813], ["O", 0.2797, 0.773, 0.7363], ["O", 0.1398, 0.2952, 0.7042], ["N", 0.2222, 0.4804, 0.889], ["Nd", 0.1985, 0.0982, 0.8635], ["O", 0.7016, 0.356, 0.6172], ["O", 0.8724, 0.7389, 0.6905], ["O", 0.4742, 0.9975, 0.8023], ["B", 0.0057, 0.3401, 0.9613], ["O", 0.6752, 0.3114, 0.7566], ["O", 0.6128, 0.1939, 0.698], ["Nd", 0.8121, 0.0168, 0.8654], ["O", 0.5416, 0.6237, 0.9032], ["O", 0.4781, 0.386, 0.7755], ["N", 0.1831, 0.9967, 0.6087], ["B", 0.636, 0.9917, 0.6311], ["O", 0.5986, 0.9918, 0.8917], ["B", 0.1635, 0.3562, 0.8764], ["O", 0.2102, 0.8263, 0.9632], ["O", 0.4326, 0.2233, 0.8383], ["Nd", 0.536, 0.0796, 0.8479], ["O", 0.8589, 0.6261, 0.7799], ["Nd", 0.0742, 0.5998, 0.7589], ["Nd", 0.0689, 0.191, 0.7506], ["B", 0.8764, 0.9716, 0.7933], ["O", 0.1498, 0.9994, 0.9101], ["O", 0.9549, 0.9283, 0.8566], ["O", 0.4276, 0.0147, 0.7447], ["O", 0.8837, 0.2048, 0.9648], ["Nd", 0.4148, 0.1409, 0.9278], ["Nd", 0.4064, 0.7498, 0.8858], ["Nd", 0.4931, 0.775, 0.801], ["O", 0.0052, 0.2879, 0.6536], ["O", 0.2466, 0.2763, 0.793], ["N", 0.1156, 0.5016, 0.7014], ["O", 0.9209, 0.6143, 0.7244], ["B", 0.2128, 0.8298, 0.8602], ["O", 0.0788, 0.398, 0.769], ["B", 0.823, 0.2927, 0.83], ["Nd", 0.0579, 0.1185, 0.9346], ["Nd", 0.5554, 0.5611, 0.6685], ["O", 0.797, 0.2242, 0.855], ["O", 0.7222, 0.5495, 0.8391], ["O", 0.5354, 0.0075, 0.6172], ["Nd", 0.0914, 0.7768, 0.9179], ["O", 0.8694, 0.3003, 0.9132], ["B", 0.3207, 0.5044, 0.6212], ["O", 0.6789, 0.8995, 0.6185], ["B", 0.3772, 0.3959, 0.7902], ["O", 0.6086, 0.2793, 0.9624], ["B", 0.2032, 0.7568, 0.8164], ["N", 0.9584, 0.4303, 0.6198], ["O", 0.8536, 0.6148, 0.9033], ["O", 0.314, 0.4877, 0.6796], ["B", 0.7919, 0.8802, 0.6287], ["N", 0.0688, 0.6986, 0.6825], ["Nd", 0.976, 0.4497, 0.8782], ["O", 0.8356, 0.9772, 0.912], ["O", 0.6933, 0.0603, 0.6543], ["B", 0.1029, 0.6034, 0.6908], ["B", 0.945, 0.6765, 0.699], ["O", 0.1654, 0.0266, 0.6751], ["O", 0.275, 0.148, 0.7415], ["Nd", 0.7721, 0.698, 0.742], ["Nd", 0.3239, 0.0801, 0.7889], ["O", 0.9897, 0.4575, 0.9635], ["Nd", 0.3412, 0.4435, 0.9305], ["N", 0.4727, 0.9796, 0.9599], ["N", 0.2229, 0.664, 0.8032], ["N", 0.1725, 0.3905, 0.6179], ["Nd", 0.2182, 0.252, 0.658], ["O", 0.9261, 0.9812, 0.6222], ["O", 0.9399, 0.4211, 0.8271], ["N", 0.1369, 0.3458, 0.9601], ["O", 0.9885, 0.9181, 0.7413], ["N", 0.0824, 0.2431, 0.861], ["Nd", 0.787, 0.4317, 0.9363], ["Nd", 0.6858, 0.1134, 0.7652], ["Nd", 0.5511, 0.191, 0.6553], ["Nd", 0.9153, 0.7607, 0.8248], ["O", 0.3052, 0.2042, 0.9598], ["O", 0.7534, 0.8428, 0.7956], ["Nd", 0.2056, 0.9441, 0.7188], ["B", 0.5157, 0.6884, 0.9627], ["O", 0.3987, 0.5181, 0.8025], ["Nd", 0.6806, 0.422, 0.7982], ["O", 0.799, 0.382, 0.6601]]}, "structure_after_r2scan": {"lattice_angstrom": [[9.567, 5.524, 0.0], [-9.567, 5.524, 0.0], [0.0, 0.0, 48.312]], "sites_fractional": [["Ga", 0.9978, 0.4923, 0.5834], ["Ga", 0.1724, 0.8511, 0.5828], ["Ga", 0.0155, 0.9977, 0.5864], ["Ga", 0.1685, 0.3368, 0.5805], ["Ga", 0.3318, 0.6623, 0.5817], ["Ga", 0.3145, 0.1435, 0.5834], ["Ga", 0.4857, 0.4861, 0.5856], ["Ga", 0.6639, 0.8358, 0.5787], ["Ga", 0.5036, 0.9973, 0.5798], ["Ga", 0.6663, 0.3324, 0.5807], ["Ga", 0.8289, 0.6629, 0.5735], ["Ga", 0.8391, 0.1678, 0.5738], ["N", 0.1632, 0.6697, 0.571], ["N", 0.3431, 0.9988, 0.5659], ["N", 0.1632, 0.1678, 0.568], ["N", 0.334, 0.5001, 0.566], ["N", 0.497, 0.8294, 0.567], ["N", 0.4932, 0.323, 0.5702], ["N", 0.659, 0.6617, 0.5696], ["N", 0.837, 0.9983, 0.5676], ["N", 0.6698, 0.167, 0.5673], ["N", 0.8339, 0.4979, 0.5674], ["N", 0.995, 0.8291, 0.5672], ["N", 0.0029, 0.3349, 0.5656], ["Ga", 0.1664, 0.6678, 0.529], ["Ga", 0.3347, 0.0006, 0.5266], ["Ga", 0.1661, 0.1671, 0.5279], ["Ga", 0.3336, 0.4999, 0.527], ["Ga", 0.4981, 0.8323, 0.5268], ["Ga", 0.4971, 0.3314, 0.5288], ["Ga", 0.6625, 0.6648, 0.5272], ["Ga", 0.8354, 0.999, 0.527], ["Ga", 0.6655, 0.1665, 0.5264], ["Ga", 0.8342, 0.4981, 0.5265], ["Ga", 0.0015, 0.8354, 0.5267], ["Ga", 0.0028, 0.3353, 0.5259], ["N", 0.0, 0.5, 0.5138], ["N", 0.1667, 0.8333, 0.5138], ["N", 0.0, 0.0, 0.5138], ["N", 0.1667, 0.3333, 0.5138], ["N", 0.3333, 0.6667, 0.5138], ["N", 0.3333, 0.1667, 0.5138], ["N", 0.5, 0.5, 0.5138], ["N", 0.6667, 0.8333, 0.5138], ["N", 0.5, 0.0, 0.5138], ["N", 0.6667, 0.3333, 0.5138], ["N", 0.8333, 0.6667, 0.5138], ["N", 0.8333, 0.1667, 0.5138], ["Ga", 0.0, 0.5, 0.4732], ["Ga", 0.1667, 0.8333, 0.4732], ["Ga", 0.0, 0.0, 0.4732], ["Ga", 0.1667, 0.3333, 0.4732], ["Ga", 0.3333, 0.6667, 0.4732], ["Ga", 0.3333, 0.1667, 0.4732], ["Ga", 0.5, 0.5, 0.4732], ["Ga", 0.6667, 0.8333, 0.4732], ["Ga", 0.5, 0.0, 0.4732], ["Ga", 0.6667, 0.3333, 0.4732], ["Ga", 0.8333, 0.6667, 0.4732], ["Ga", 0.8333, 0.1667, 0.4732], ["N", 0.1667, 0.6667, 0.46], ["N", 0.3333, 1.0, 0.46], ["N", 0.1667, 0.1667, 0.46], ["N", 0.3333, 0.5, 0.46], ["N", 0.5, 0.8333, 0.46], ["N", 0.5, 0.3333, 0.46], ["N", 0.6667, 0.6667, 0.46], ["N", 0.8333, 1.0, 0.46], ["N", 0.6667, 0.1667, 0.46], ["N", 0.8333, 0.5, 0.46], ["N", 0.0, 0.8333, 0.46], ["N", 1.0, 0.3333, 0.46], ["Ga", 0.1667, 0.6667, 0.4195], ["Ga", 0.3333, 1.0, 0.4195], ["Ga", 0.1667, 0.1667, 0.4195], ["Ga", 0.3333, 0.5, 0.4195], ["Ga", 0.5, 0.8333, 0.4195], ["Ga", 0.5, 0.3333, 0.4195], ["Ga", 0.6667, 0.6667, 0.4195], ["Ga", 0.8333, 1.0, 0.4195], ["Ga", 0.6667, 0.1667, 0.4195], ["Ga", 0.8333, 0.5, 0.4195], ["Ga", 0.0, 0.8333, 0.4195], ["Ga", 1.0, 0.3333, 0.4195], ["N", 0.0, 0.5, 0.4062], ["N", 0.1667, 0.8333, 0.4062], ["N", 0.0, 0.0, 0.4062], ["N", 0.1667, 0.3333, 0.4062], ["N", 0.3333, 0.6667, 0.4062], ["N", 0.3333, 0.1667, 0.4062], ["N", 0.5, 0.5, 0.4062], ["N", 0.6667, 0.8333, 0.4062], ["N", 0.5, 0.0, 0.4062], ["N", 0.6667, 0.3333, 0.4062], ["N", 0.8333, 0.6667, 0.4062], ["N", 0.8333, 0.1667, 0.4062], ["Ga", 0.0, 0.5, 0.3657], ["Ga", 0.1667, 0.8333, 0.3657], ["Ga", 0.0, 0.0, 0.3657], ["Ga", 0.1667, 0.3333, 0.3657], ["Ga", 0.3333, 0.6667, 0.3657], ["Ga", 0.3333, 0.1667, 0.3657], ["Ga", 0.5, 0.5, 0.3657], ["Ga", 0.6667, 0.8333, 0.3657], ["Ga", 0.5, 0.0, 0.3657], ["Ga", 0.6667, 0.3333, 0.3657], ["Ga", 0.8333, 0.6667, 0.3657], ["Ga", 0.8333, 0.1667, 0.3657], ["N", 0.1667, 0.6667, 0.3525], ["N", 0.3333, 1.0, 0.3525], ["N", 0.1667, 0.1667, 0.3525], ["N", 0.3333, 0.5, 0.3525], ["N", 0.5, 0.8333, 0.3525], ["N", 0.5, 0.3333, 0.3525], ["N", 0.6667, 0.6667, 0.3525], ["N", 0.8333, 1.0, 0.3525], ["N", 0.6667, 0.1667, 0.3525], ["N", 0.8333, 0.5, 0.3525], ["N", 0.0, 0.8333, 0.3525], ["N", 1.0, 0.3333, 0.3525], ["H", 0.3333, 1.0, 0.3314], ["H", 0.1667, 0.1667, 0.3314], ["H", 0.3333, 0.5, 0.3314], ["H", 0.5, 0.8333, 0.3314], ["H", 0.6667, 0.6667, 0.3314], ["H", 0.6667, 0.1667, 0.3314], ["H", 0.8333, 0.5, 0.3314], ["H", 0.0, 0.8333, 0.3314], ["H", 1.0, 0.3333, 0.3314], ["Ga", 0.998, 0.4982, 0.0017], ["Ga", 0.1727, 0.8385, 0.9983], ["Ga", 0.9958, 0.9924, 0.9993], ["Ga", 0.1632, 0.3321, 0.9981], ["Ga", 0.3332, 0.6668, 0.0004], ["Ga", 0.3304, 0.1775, 0.9978], ["Ga", 0.5073, 0.509, 0.0017], ["Ga", 0.6676, 0.8403, 0.0028], ["Ga", 0.4968, 0.0042, 0.9968], ["Ga", 0.661, 0.3288, 0.9985], ["Ga", 0.8354, 0.6647, 0.9994], ["Ga", 0.8368, 0.1711, 0.0024], ["N", 0.1674, 0.668, 0.0123], ["N", 0.3334, 0.0097, 0.0121], ["N", 0.1601, 0.1648, 0.0124], ["N", 0.3329, 0.4986, 0.0128], ["N", 0.4969, 0.8365, 0.0136], ["N", 0.5001, 0.3385, 0.0128], ["N", 0.6733, 0.6745, 0.0143], ["N", 0.8348, 0.0026, 0.0137], ["N", 0.6651, 0.1647, 0.0127], ["N", 0.8294, 0.4949, 0.0133], ["N", 0.0036, 0.8305, 0.0128], ["N", 0.0029, 0.3357, 0.0152], ["Ga", 0.1669, 0.6674, 0.0534], ["Ga", 0.3335, 0.0018, 0.0526], ["Ga", 0.166, 0.1665, 0.0529], ["Ga", 0.3324, 0.499, 0.0534], ["Ga", 0.4991, 0.8346, 0.0537], ["Ga", 0.4998, 0.3333, 0.0534], ["Ga", 0.6682, 0.6677, 0.0542], ["Ga", 0.8342, 0.0006, 0.0541], ["Ga", 0.6655, 0.1659, 0.0532], ["Ga", 0.8321, 0.4987, 0.0534], ["Ga", 0.0009, 0.8328, 0.0532], ["Ga", 0.0011, 0.3338, 0.0545], ["N", 0.0, 0.5, 0.067], ["N", 0.1667, 0.8333, 0.067], ["N", 0.0, 0.0, 0.067], ["N", 0.1667, 0.3333, 0.067], ["N", 0.3333, 0.6667, 0.067], ["N", 0.3333, 0.1667, 0.067], ["N", 0.5, 0.5, 0.067], ["N", 0.6667, 0.8333, 0.067], ["N", 0.5, 0.0, 0.067], ["N", 0.6667, 0.3333, 0.067], ["N", 0.8333, 0.6667, 0.067], ["N", 0.8333, 0.1667, 0.067], ["Ga", 0.0, 0.5, 0.1075], ["Ga", 0.1667, 0.8333, 0.1075], ["Ga", 0.0, 0.0, 0.1075], ["Ga", 0.1667, 0.3333, 0.1075], ["Ga", 0.3333, 0.6667, 0.1075], ["Ga", 0.3333, 0.1667, 0.1075], ["Ga", 0.5, 0.5, 0.1075], ["Ga", 0.6667, 0.8333, 0.1075], ["Ga", 0.5, 0.0, 0.1075], ["Ga", 0.6667, 0.3333, 0.1075], ["Ga", 0.8333, 0.6667, 0.1075], ["Ga", 0.8333, 0.1667, 0.1075], ["N", 0.1667, 0.6667, 0.1208], ["N", 0.3333, 1.0, 0.1208], ["N", 0.1667, 0.1667, 0.1208], ["N", 0.3333, 0.5, 0.1208], ["N", 0.5, 0.8333, 0.1208], ["N", 0.5, 0.3333, 0.1208], ["N", 0.6667, 0.6667, 0.1208], ["N", 0.8333, 1.0, 0.1208], ["N", 0.6667, 0.1667, 0.1208], ["N", 0.8333, 0.5, 0.1208], ["N", 0.0, 0.8333, 0.1208], ["N", 1.0, 0.3333, 0.1208], ["Ga", 0.1667, 0.6667, 0.1613], ["Ga", 0.3333, 1.0, 0.1613], ["Ga", 0.1667, 0.1667, 0.1613], ["Ga", 0.3333, 0.5, 0.1613], ["Ga", 0.5, 0.8333, 0.1613], ["Ga", 0.5, 0.3333, 0.1613], ["Ga", 0.6667, 0.6667, 0.1613], ["Ga", 0.8333, 1.0, 0.1613], ["Ga", 0.6667, 0.1667, 0.1613], ["Ga", 0.8333, 0.5, 0.1613], ["Ga", 0.0, 0.8333, 0.1613], ["Ga", 1.0, 0.3333, 0.1613], ["N", 0.0, 0.5, 0.1745], ["N", 0.1667, 0.8333, 0.1745], ["N", 0.0, 0.0, 0.1745], ["N", 0.1667, 0.3333, 0.1745], ["N", 0.3333, 0.6667, 0.1745], ["N", 0.3333, 0.1667, 0.1745], ["N", 0.5, 0.5, 0.1745], ["N", 0.6667, 0.8333, 0.1745], ["N", 0.5, 0.0, 0.1745], ["N", 0.6667, 0.3333, 0.1745], ["N", 0.8333, 0.6667, 0.1745], ["N", 0.8333, 0.1667, 0.1745], ["Ga", 0.0, 0.5, 0.215], ["Ga", 0.1667, 0.8333, 0.215], ["Ga", 0.0, 0.0, 0.215], ["Ga", 0.1667, 0.3333, 0.215], ["Ga", 0.3333, 0.6667, 0.215], ["Ga", 0.3333, 0.1667, 0.215], ["Ga", 0.5, 0.5, 0.215], ["Ga", 0.6667, 0.8333, 0.215], ["Ga", 0.5, 0.0, 0.215], ["Ga", 0.6667, 0.3333, 0.215], ["Ga", 0.8333, 0.6667, 0.215], ["Ga", 0.8333, 0.1667, 0.215], ["N", 0.1667, 0.6667, 0.2283], ["N", 0.3333, 1.0, 0.2283], ["N", 0.1667, 0.1667, 0.2283], ["N", 0.3333, 0.5, 0.2283], ["N", 0.5, 0.8333, 0.2283], ["N", 0.5, 0.3333, 0.2283], ["N", 0.6667, 0.6667, 0.2283], ["N", 0.8333, 1.0, 0.2283], ["N", 0.6667, 0.1667, 0.2283], ["N", 0.8333, 0.5, 0.2283], ["N", 0.0, 0.8333, 0.2283], ["N", 1.0, 0.3333, 0.2283], ["H", 0.3333, 1.0, 0.2494], ["H", 0.1667, 0.1667, 0.2494], ["H", 0.3333, 0.5, 0.2494], ["H", 0.5, 0.8333, 0.2494], ["H", 0.6667, 0.6667, 0.2494], ["H", 0.6667, 0.1667, 0.2494], ["H", 0.8333, 0.5, 0.2494], ["H", 0.0, 0.8333, 0.2494], ["H", 1.0, 0.3333, 0.2494], ["Nd", 0.8382, 0.2059, 0.6898], ["N", 0.0061, 0.9686, 0.7865], ["O", 0.2902, 0.9449, 0.8645], ["O", 0.9236, 0.1389, 0.7908], ["Nd", 0.0159, 0.8449, 0.6502], ["O", 0.8554, 0.1369, 0.732], ["O", 0.7522, 0.7521, 0.6437], ["O", 0.5366, 0.5821, 0.9639], ["O", 0.3534, 0.302, 0.8997], ["O", 0.3332, 0.8451, 0.921], ["Nd", 0.7016, 0.0824, 0.9277], ["B", 0.8224, 0.3791, 0.6329], ["N", 0.1535, 0.8097, 0.8245], ["N", 0.1577, 0.69, 0.8708], ["Nd", 0.7654, 0.7549, 0.9312], ["O", 0.6345, 0.8279, 0.963], ["B", 0.4325, 0.9034, 0.7459], ["N", 0.428, 0.4587, 0.6226], ["B", 0.039, 0.3547, 0.6313], ["O", 0.3812, 0.6703, 0.962], ["O", 0.5959, 0.5148, 0.7153], ["O", 0.6216, 0.3175, 0.9029], ["O", 0.9613, 0.9523, 0.9622], ["B", 0.2131, 0.4352, 0.6938], ["O", 0.7154, 0.2318, 0.8127], ["B", 0.3451, 0.886, 0.9483], ["O", 0.5415, 0.8107, 0.8465], ["O", 0.5367, 0.8854, 0.7572], ["O", 0.1289, 0.8595, 0.7644], ["O", 0.8286, 0.6389, 0.9626], ["Nd", 0.5191, 0.2832, 0.7281], ["O", 0.4497, 0.2947, 0.6726], ["B", 0.0316, 0.9067, 0.7636], ["O", 0.3452, 0.633, 0.6185], ["Nd", 0.5752, 0.4549, 0.8751], ["Nd", 0.1457, 0.3893, 0.8073], ["O", 0.3168, 0.8007, 0.7325], ["O", 0.1421, 0.2962, 0.7015], ["N", 0.2399, 0.4959, 0.8953], ["Nd", 0.2182, 0.128, 0.8637], ["O", 0.6993, 0.3515, 0.6182], ["O", 0.8662, 0.6919, 0.6864], ["O", 0.4602, 0.9789, 0.8066], ["B", 0.9982, 0.3344, 0.9598], ["O", 0.7006, 0.3245, 0.7573], ["O", 0.6134, 0.1762, 0.6989], ["Nd", 0.7779, 0.9668, 0.8612], ["O", 0.5525, 0.6317, 0.9052], ["O", 0.4715, 0.3383, 0.7782], ["N", 0.179, 0.993, 0.6095], ["B", 0.6273, 0.9751, 0.6318], ["O", 0.592, 0.9924, 0.888], ["B", 0.2195, 0.3971, 0.8768], ["O", 0.2103, 0.8353, 0.9605], ["O", 0.4578, 0.2449, 0.844], ["Nd", 0.5348, 0.0853, 0.8483], ["O", 0.822, 0.6309, 0.7813], ["Nd", 0.1283, 0.5964, 0.7497], ["Nd", 0.0752, 0.1819, 0.7468], ["B", 0.9002, 0.0048, 0.7948], ["O", 0.1762, 0.0313, 0.9094], ["O", 0.9781, 0.948, 0.8556], ["O", 0.4395, 0.0333, 0.7484], ["O", 0.8754, 0.2001, 0.9639], ["Nd", 0.429, 0.167, 0.9293], ["Nd", 0.4029, 0.745, 0.8861], ["Nd", 0.4874, 0.7728, 0.8016], ["O", 0.9968, 0.2654, 0.6529], ["O", 0.2458, 0.25, 0.7954], ["N", 0.1591, 0.5268, 0.6999], ["O", 0.9598, 0.6164, 0.7221], ["B", 0.1998, 0.8097, 0.8538], ["O", 0.1144, 0.3966, 0.7609], ["B", 0.8288, 0.2708, 0.8295], ["Nd", 0.0533, 0.1193, 0.9323], ["Nd", 0.5603, 0.5373, 0.6695], ["O", 0.8096, 0.1883, 0.8523], ["O", 0.7311, 0.5626, 0.8397], ["O", 0.5328, 0.0019, 0.6181], ["Nd", 0.1109, 0.8031, 0.9087], ["O", 0.8867, 0.31, 0.9131], ["B", 0.3196, 0.4971, 0.6217], ["O", 0.6697, 0.8849, 0.6182], ["B", 0.3764, 0.3679, 0.791], ["O", 0.6289, 0.301, 0.9611], ["B", 0.1873, 0.7254, 0.8103], ["N", 0.9524, 0.4105, 0.6194], ["O", 0.8674, 0.6486, 0.9061], ["O", 0.3291, 0.4779, 0.6771], ["B", 0.7804, 0.8646, 0.6292], ["N", 0.0885, 0.7005, 0.6776], ["Nd", 0.0085, 0.4305, 0.8751], ["O", 0.8339, 0.9817, 0.9107], ["O", 0.6825, 0.0333, 0.6559], ["B", 0.137, 0.6159, 0.686], ["B", 0.9634, 0.6599, 0.6952], ["O", 0.1423, 0.0175, 0.6769], ["O", 0.2734, 0.142, 0.7395], ["Nd", 0.791, 0.6703, 0.7374], ["Nd", 0.3085, 0.0588, 0.7873], ["O", 0.9841, 0.4523, 0.9639], ["Nd", 0.3477, 0.4478, 0.933], ["N", 0.4765, 0.9952, 0.9581], ["N", 0.2287, 0.6469, 0.7972], ["N", 0.1722, 0.3776, 0.6189], ["Nd", 0.2221, 0.2435, 0.6585], ["O", 0.9145, 0.9584, 0.621], ["O", 0.9478, 0.3974, 0.8266], ["N", 0.129, 0.3369, 0.959], ["O", 0.9818, 0.9067, 0.7367], ["N", 0.1461, 0.3051, 0.8568], ["Nd", 0.8077, 0.4523, 0.934], ["Nd", 0.7095, 0.1286, 0.7666], ["Nd", 0.5564, 0.1818, 0.6561], ["Nd", 0.9124, 0.7723, 0.8222], ["O", 0.3197, 0.2273, 0.961], ["O", 0.7773, 0.9013, 0.8074], ["Nd", 0.206, 0.9391, 0.7184], ["B", 0.5152, 0.6979, 0.9624], ["O", 0.4027, 0.4985, 0.7988], ["Nd", 0.6799, 0.4198, 0.8007], ["O", 0.7965, 0.3585, 0.6603]]}, "definitions": "The barrier for holes is the channel's valence edge less the insulator's, and that for electrons is the insulator's conduction edge less the channel's. By our own rule, the glass's valence edge passes over one filled level for every 20 anions, which in oxides usually puts it 0.2 to 0.7 eV under the highest, and with nitrogen can put it further. Its conduction edge passes over up to as many empty levels that are spread over fewer than ten atoms.", "run_times": ["r²SCAN and HSE06 on the channel's crystal in our DFT code (4 atoms): 11 s on 16 vCPUs (Intel Xeon).", "melt, quench and vibrations of the glass with PET-MAD, 6 runs (106 atoms): 1,444 to 1,921 s each on 4 vCPUs (AMD EPYC).", "r²SCAN relaxation of the glass in our DFT code, 6 runs (106 atoms): 229 to 517 s each on 16 vCPUs (AMD EPYC, Intel Xeon).", "levels of the glass in our DFT code, once with HSE06 and twice with dielectric-dependent PBE0, 6 runs (106 atoms): 232 to 875 s each on 16 vCPUs (AMD EPYC, Intel Xeon).", "melt and quench of the insulator on the channel with PET-MAD, 10 runs (290 atoms): 1,197 to 2,632 s each on 16 vCPUs (AMD EPYC).", "r²SCAN relaxation of the stack in our DFT code, 10 runs (380 atoms): 529 to 1,975 s each on 16 vCPUs (AMD EPYC, Intel Xeon)."]}